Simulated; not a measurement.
{"formula": "La2Cd3Sn3", "space_group": "Pmmm", "property": "optical response and colour of a metal", "method": {"name": "r²SCAN", "program": "dft", "known_error": "In our tests on 21 metals, its reflectance near 633 nm missed the measured one by 4 percentage points in the median, but by 19 to 28 in copper, TiN and AuAl₂, and in an earlier test by 38 in VN."}, "notes": ["The spectrum is that of independent particles, without local fields or spin–orbit coupling. The free electrons' damping isn't calculated, but taken as 0.1 eV. The transitions between bands are smeared by 0.1 eV, and their lifetimes, which would smooth peaks and dips, are left out.", "A reflectance is a flat surface's at normal incidence, and the colour is that of its mirror reflection in daylight. They and ε are means over polarisations. The film is free-standing and has that mean ε, and the sunlight is AM1.5G. The sphere is far smaller than the wavelength, and a value for a range is a mean over photon energy.", "r²SCAN misplaces the f levels of La, so the transitions from or to them are unreliable.", "The lowest plasmon is taken as the first energy at which ε₁ rises through zero with an ε₂ under 2, or under 5 if that zero is sharp. The strongest peak of energy loss can lie far higher. Over 8 eV ε₁ often grazes zero, so the plasmon can be many eV wide, and another zero could have counted. Its energy hasn't been tested against measurement."], "structure": {"cell": {"a": 4.734, "b": 4.896, "c": 9.222}, "sites": [["La", "2q", 0, 0, 0.2554], ["Cd", "1e", 0, 0.5, 0], ["Cd", "2t", 0.5, 0.5, 0.241], ["Sn", "1b", 0.5, 0, 0], ["Sn", "1d", 0.5, 0, 0.5], ["Sn", "1g", 0, 0.5, 0.5]], "relaxed_in": "r²SCAN", "starting_structure": "a calculated one, made by putting other elements into a structure from the Materials Project or the Crystallography Open Database and relaxing it with the learned potential PET-OMat"}, "values": {"unscreened_plasma_energy_of_free_electrons_eV": 4.81, "least_unscreened_plasma_energy_over_polarisations_eV": 4.71, "polarisation_of_plasmon_and_onset": "none, as they are those of the mean ε", "lowest_plasmon_eV": 12.08, "interband_onset_eV": null, "reflectance_percent": {"450 nm": 62, "550 nm": 67, "633 nm": 71, "650 nm": 71}, "permittivity_at_633_nm": {"ε1": -15, "ε2": 18}, "interband_ε2": {"0.5 eV": 106, "0.75 eV": 52, "1 eV": 34, "1.25 eV": 38, "1.5 eV": 31, "2 eV": 17, "3 eV": 8.8, "5 eV": 7.5}, "plasmonic_quality_−ε1/ε2_at_633_nm": 0.8, "colour_CIELAB": {"L*": 86, "a*": 1, "b*": 5, "C*": 5}, "sunlight_absorbed_by_an_opaque_piece_percent": 30, "daylight_through_a_10_nm_film_percent": 26, "width_of_hyperbolic_range_eV": 0.0, "absorption_of_a_small_sphere_in_water_um2_per_um3": {"400 to 700 nm": 19, "700 to 1350 nm": 3.7}, "mean_interband_ε2_from_800_to_2500_nm": 46}, "ground_state": {"method": "r²SCAN", "program": "dft", "energy_above_hull_meV_per_atom": 63, "magnetic_order": "none"}, "notes_on_the_results": {"notes": ["The free electrons' plasma energy is 4.81 eV (4.7 along a, 5.0 along b and 4.7 along c). With the transitions between bands, the lowest plasmon lies at 12.08 eV, where the mean ε₁ rises through zero and ε₂, with the free electrons' part, is 0.59.", "The mean ε₂ of the transitions between bands is already over 1 at 0.3 eV, the lowest energy that is looked at, so no onset is given. A clear window, in which it stays under 1 just above the plasmon, is looked for only where the plasmon lies under 5 eV.", "At 633 nm, depending on the polarisation, it reflects 72% along a, 73% along b and 67% along c, a contrast of 6 points.", "The absorption of a small sphere of it in water has no strong, clear peak between 0.5 and 5 eV, but rises to 71 μm² per μm³ by 5 eV. The sphere's plasmon needs ε₁ near −3.5 and a small ε₂."]}, "run_times": {"this_property": ["r²SCAN single point with independent-particle optics (8 atoms, 294 k-points, 147-point k-mesh for the optics, 147 bands, k·p interpolation between the k-points): 1.9 min on 4 vCPUs (Intel Xeon)."]}}